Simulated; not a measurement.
{"material": "amorphous Sc₂O₃ on Si", "family": "amorphous insulators on silicon, germanium and other cubic channels", "design": {"channel": "Si", "host": "Sc", "guest": null, "share": 0.2, "nitrogen": 0}, "what": "one periodic stack of amorphous Sc₂O₃ and Si(001), with two interfaces", "formula": "Sc46O85Si88", "method": "A stack is periodic, with two abrupt interfaces on Si(001), and has no native oxide, interlayer, hydrogen or fixed charge. The insulator has just enough extra anions to take the electrons of the faces' cut bonds. The insulator was melted and quenched between the faces by the learned potential PET-MAD, with every mass set to 25 u, under restraints that keep the channel whole, its back bonds free of anions, the anions apart and the film unpolarised. Then r²SCAN relaxed it for up to about eight steps at one k-point, with the channel's inner planes held, and lined up the two sides by the potentials at their atoms. The insulator's edges are medians over 6 cells of the glass alone, which PET-MAD quenched and r²SCAN relaxed. They are from PBE0 with 1/ε∞ of exact exchange, in one snapshot of PET-MAD's zero-point and 300 K vibrations. The channel's edges are HSE06's at r²SCAN's lattice, with the valence edge raised as spin–orbit coupling raises r²SCAN's. The code is our DFT code, but for the channel's lattice and spin–orbit shift and the glass's ε∞, which are VASP's.", "check_against_measurements": {"summary": "This method failed its check, against internal photoemission from one group on 12 channels and photoemission from seven groups on silicon. Between channels, a change in the insulator's conduction edge over the channel's valence edge was 0.68 eV off (root mean square), where 0.5 was allowed and predicting no change gives 0.70. A change of insulator was 0.69 eV off for electrons, against 0.64, and 0.87 for holes, against 0.92. Without silica, both were about twice as far off as predicting no change. Against internal photoemission, the conduction edges of insulators other than silica lay 0.5 eV too low on silicon, on average, and 0.5 eV too high on germanium. Barriers for holes were 0.7 eV too high on average, and Al₂O₃'s and HfO₂'s on silicon 0.9 to 2.3 eV too high. Nine of the alloy channels weren't compared, SiGe among them. The channel's gap, which the barrier for electrons subtracts, is unchecked, as are the density, the permittivity and the bonds.", "properties": {}}, "caveats": ["The potential feels no long-range field, and it sets where the ions near the interface end up, and so the interface's dipole. Melting eight pairs again in r²SCAN moved their mean barriers by up to 0.7 eV, and the standard errors leave that out.", "A stack has a gap if r²SCAN gives it over 0.3 eV at its one k-point. The others are averaged in, and the mean is unsound if they are the majority.", "By our own rule, a cell is partly crystallised if its cations' strongest Bragg peak is over half a perfect crystal's. Glassy ones have 0.15 to 0.4 of it, and some lie between.", "The hybrid's gaps of these glasses can miss those of real films by about 2 eV either way. Silica's is 9.9 eV against a measured 8.9 (Afanas'ev and Stesmans, 2000)."], "against_photoemission": "In this design's mean, the insulator's conduction edge over the channel's valence edge is 0.60 eV below one group's measured value, and the barrier for holes is 0.72 eV above what follows from that group's gap of the insulator.", "this_stack": {"electron_barrier_ev": 1.293, "hole_barrier_ev": 3.367, "r2scan_gap_at_one_k_point_ev": 1.213}, "mean_of_all_stacks": {"electron_barrier_ev": 1.386, "hole_barrier_ev": 3.274, "percent_with_a_gap": 100.0}, "partly_crystallised": false, "strongest_bragg_peak_of_the_cations": 0.239, "mean_atom_of_the_channel_faces": {"bonds_to_insulator_anions": 2.0, "bonds_to_insulator_cations": 0.0, "bonds_along_the_face": 0.0, "share_with_under_four_bonds": 0.0}, "largest_force_left_ev_angstrom": 0.058, "quench_ps": 13.8, "structure_from_learned_potential": {"lattice_angstrom": [[10.88, 0.0, 0.0], [0.0, 10.88, 0.0], [0.0, 0.0, 31.858]], "sites_fractional": [["Si", 0.0292, 0.0259, 0.4283], ["Si", 0.2349, 0.2371, 0.4355], ["Si", 0.977, 0.4813, 0.4318], ["Si", 0.2796, 0.7575, 0.4316], ["Si", 0.485, 0.9701, 0.4286], ["Si", 0.7809, 0.2654, 0.4254], ["Si", 0.5358, 0.5175, 0.4244], ["Si", 0.7357, 0.7354, 0.4202], ["Si", 0.1265, 0.3752, 0.3892], ["Si", 0.3764, 0.1258, 0.3903], ["Si", 0.1321, 0.8707, 0.3895], ["Si", 0.3836, 0.6237, 0.3845], ["Si", 0.6338, 0.3692, 0.3838], ["Si", 0.8887, 0.1267, 0.3826], ["Si", 0.6224, 0.8759, 0.3809], ["Si", 0.8822, 0.6214, 0.3841], ["Si", 0.0071, 0.2569, 0.3412], ["Si", 0.2527, 0.0005, 0.3444], ["Si", 0.0053, 0.7524, 0.3434], ["Si", 0.2498, 0.4994, 0.3439], ["Si", 0.4988, 0.2468, 0.3437], ["Si", 0.7536, 0.0038, 0.3416], ["Si", 0.4993, 0.7494, 0.3397], ["Si", 0.7526, 0.5006, 0.3411], ["Si", 0.125, 0.125, 0.2988], ["Si", 0.375, 0.375, 0.2988], ["Si", 0.125, 0.625, 0.2988], ["Si", 0.375, 0.875, 0.2988], ["Si", 0.625, 0.125, 0.2988], ["Si", 0.875, 0.375, 0.2988], ["Si", 0.625, 0.625, 0.2988], ["Si", 0.875, 0.875, 0.2988], ["Si", 0.0, 0.0, 0.2561], ["Si", 0.25, 0.25, 0.2561], ["Si", 0.0, 0.5, 0.2561], ["Si", 0.25, 0.75, 0.2561], ["Si", 0.5, 0.0, 0.2561], ["Si", 0.75, 0.25, 0.2561], ["Si", 0.5, 0.5, 0.2561], ["Si", 0.75, 0.75, 0.2561], ["Si", 0.125, 0.375, 0.2134], ["Si", 0.375, 0.125, 0.2134], ["Si", 0.125, 0.875, 0.2134], ["Si", 0.375, 0.625, 0.2134], ["Si", 0.625, 0.375, 0.2134], ["Si", 0.875, 0.125, 0.2134], ["Si", 0.625, 0.875, 0.2134], ["Si", 0.875, 0.625, 0.2134], ["Si", 0.0, 0.25, 0.1708], ["Si", 0.25, 0.0, 0.1708], ["Si", 0.0, 0.75, 0.1708], ["Si", 0.25, 0.5, 0.1708], ["Si", 0.5, 0.25, 0.1708], ["Si", 0.75, 0.0, 0.1708], ["Si", 0.5, 0.75, 0.1708], ["Si", 0.75, 0.5, 0.1708], ["Si", 0.125, 0.125, 0.1281], ["Si", 0.375, 0.375, 0.1281], ["Si", 0.125, 0.625, 0.1281], ["Si", 0.375, 0.875, 0.1281], ["Si", 0.625, 0.125, 0.1281], ["Si", 0.875, 0.375, 0.1281], ["Si", 0.625, 0.625, 0.1281], ["Si", 0.875, 0.875, 0.1281], ["Si", 0.9981, 0.0025, 0.0825], ["Si", 0.2465, 0.2528, 0.0853], ["Si", 0.9992, 0.502, 0.0871], ["Si", 0.2527, 0.7487, 0.0829], ["Si", 0.4996, 0.9996, 0.0872], ["Si", 0.7475, 0.2543, 0.083], ["Si", 0.4979, 0.504, 0.0823], ["Si", 0.7499, 0.7516, 0.0843], ["Si", 0.1216, 0.3821, 0.043], ["Si", 0.376, 0.1263, 0.0458], ["Si", 0.1304, 0.8799, 0.0404], ["Si", 0.3756, 0.6244, 0.0351], ["Si", 0.6275, 0.3881, 0.0383], ["Si", 0.8698, 0.1266, 0.0382], ["Si", 0.6221, 0.8797, 0.0429], ["Si", 0.8816, 0.6265, 0.0436], ["Si", 0.9758, 0.2808, 0.0003], ["Si", 0.2801, 0.9852, 0.9993], ["Si", 0.0204, 0.7367, 0.0004], ["Si", 0.2164, 0.5212, 0.9942], ["Si", 0.507, 0.2415, 0.0027], ["Si", 0.7101, 0.0299, 0.9973], ["Si", 0.4881, 0.7774, 0.9956], ["Si", 0.7796, 0.4956, 0.9954], ["O", 0.115, 0.1509, 0.7823], ["O", 0.6119, 0.142, 0.9893], ["Sc", 0.2568, 0.0092, 0.8884], ["O", 0.53, 0.7224, 0.5214], ["Sc", 0.56, 0.0926, 0.5282], ["Sc", 0.4866, 0.1415, 0.7203], ["O", 0.4461, 0.9449, 0.8871], ["O", 0.5017, 0.3229, 0.7203], ["O", 0.011, 0.4277, 0.7623], ["O", 0.2256, 0.0005, 0.6379], ["Sc", 0.8397, 0.0886, 0.583], ["Sc", 0.6147, 0.885, 0.9127], ["O", 0.9842, 0.4036, 0.637], ["Sc", 0.84, 0.7521, 0.6835], ["Sc", 0.1355, 0.2809, 0.7344], ["O", 0.6416, 0.0382, 0.7102], ["Sc", 0.8527, 0.3375, 0.7637], ["Sc", 0.9, 0.9647, 0.8544], ["O", 0.2883, 0.1377, 0.7183], ["Sc", 0.102, 0.7805, 0.7219], ["O", 0.1006, 0.3839, 0.8553], ["Sc", 0.7273, 0.564, 0.599], ["Sc", 0.6968, 0.6627, 0.5084], ["O", 0.0972, 0.9174, 0.8658], ["Sc", 0.3665, 0.4545, 0.7297], ["Sc", 0.1324, 0.5372, 0.8946], ["O", 0.8734, 0.6502, 0.6277], ["O", 0.9633, 0.9216, 0.702], ["O", 0.5522, 0.6332, 0.6072], ["Sc", 0.9246, 0.7651, 0.5815], ["Sc", 0.403, 0.6065, 0.5037], ["O", 0.2367, 0.3635, 0.6895], ["O", 0.4859, 0.568, 0.7654], ["O", 0.2178, 0.2118, 0.5958], ["O", 0.7669, 0.3369, 0.7121], ["O", 0.7373, 0.1984, 0.469], ["O", 0.0204, 0.5434, 0.4747], ["Sc", 0.9091, 0.6035, 0.7576], ["Sc", 0.6706, 0.9172, 0.7578], ["O", 0.4115, 0.3462, 0.612], ["O", 0.8366, 0.9987, 0.7932], ["O", 0.4742, 0.0238, 0.7701], ["Sc", 0.6086, 0.9928, 0.6496], ["O", 0.2459, 0.5987, 0.7477], ["Sc", 0.0441, 0.9791, 0.6446], ["O", 0.9607, 0.2055, 0.7214], ["O", 0.2457, 0.6184, 0.6353], ["O", 0.9735, 0.6028, 0.8929], ["O", 0.0518, 0.2437, 0.9572], ["O", 0.3777, 0.8782, 0.9858], ["O", 0.0839, 0.7909, 0.6483], ["O", 0.7072, 0.8369, 0.6526], ["O", 0.556, 0.7571, 0.9509], ["O", 0.5677, 0.0082, 0.4692], ["O", 0.4885, 0.4804, 0.4705], ["Sc", 0.7699, 0.3233, 0.5204], ["Sc", 0.8502, 0.7, 0.9205], ["Sc", 0.6422, 0.654, 0.7722], ["O", 0.8678, 0.3781, 0.4461], ["Sc", 0.6273, 0.4438, 0.6939], ["O", 0.947, 0.9411, 0.5923], ["Sc", 0.3023, 0.2285, 0.6528], ["O", 0.5377, 0.9927, 0.582], ["Sc", 0.1551, 0.5181, 0.7963], ["O", 0.8742, 0.3802, 0.9826], ["O", 0.2248, 0.4487, 0.9481], ["O", 0.2756, 0.8324, 0.7114], ["O", 0.327, 0.5136, 0.5486], ["O", 0.6265, 0.2523, 0.5513], ["O", 0.045, 0.6794, 0.7876], ["Sc", 0.2144, 0.2352, 0.8255], ["O", 0.3821, 0.8661, 0.4426], ["O", 0.3324, 0.8471, 0.578], ["Sc", 0.8668, 0.2714, 0.6636], ["O", 0.3038, 0.0698, 0.8288], ["O", 0.1984, 0.1929, 0.8908], ["O", 0.5999, 0.8189, 0.8089], ["O", 0.4613, 0.5461, 0.6797], ["Sc", 0.5648, 0.7132, 0.6717], ["O", 0.2573, 0.361, 0.7802], ["Sc", 0.3427, 0.0305, 0.5882], ["O", 0.6441, 0.6224, 0.4382], ["Sc", 0.0469, 0.2917, 0.5911], ["O", 0.3206, 0.8321, 0.8008], ["O", 0.1063, 0.9102, 0.7706], ["O", 0.4695, 0.1363, 0.6515], ["Sc", 0.2743, 0.8125, 0.6425], ["O", 0.2095, 0.6231, 0.8472], ["O", 0.7243, 0.1414, 0.6301], ["Sc", 0.7709, 0.9917, 0.476], ["O", 0.6834, 0.4012, 0.6335], ["O", 0.4656, 0.8494, 0.6454], ["O", 0.7221, 0.9736, 0.9511], ["O", 0.4207, 0.2784, 0.9632], ["O", 0.7685, 0.5008, 0.7795], ["O", 0.0524, 0.639, 0.5705], ["Sc", 0.392, 0.5277, 0.618], ["O", 0.7681, 0.7968, 0.4662], ["Sc", 0.4607, 0.9299, 0.8244], ["Sc", 0.1316, 0.5528, 0.5246], ["Sc", 0.0584, 0.5903, 0.6395], ["O", 0.7361, 0.4979, 0.5376], ["O", 0.3866, 0.14, 0.5396], ["O", 0.1328, 0.1265, 0.4427], ["Sc", 0.2489, 0.2488, 0.95], ["O", 0.7562, 0.574, 0.9538], ["O", 0.1211, 0.6335, 0.9809], ["O", 0.7811, 0.8424, 0.8823], ["O", 0.9891, 0.6385, 0.7022], ["Sc", 0.0148, 0.2555, 0.8947], ["O", 0.7964, 0.7597, 0.7499], ["O", 0.1243, 0.3827, 0.5442], ["O", 0.947, 0.793, 0.9614], ["O", 0.253, 0.6799, 0.4752], ["O", 0.9496, 0.9855, 0.4682], ["O", 0.7433, 0.0208, 0.5334], ["Sc", 0.1494, 0.7903, 0.8236], ["O", 0.2468, 0.0537, 0.9546], ["O", 0.2791, 0.2969, 0.4785], ["O", 0.9735, 0.1522, 0.6305], ["O", 0.895, 0.2467, 0.5556], ["O", 0.7086, 0.608, 0.6942], ["O", 0.7575, 0.7308, 0.5604], ["Sc", 0.5805, 0.2608, 0.6123], ["Sc", 0.3805, 0.7263, 0.7522], ["Sc", 0.2981, 0.3098, 0.5434], ["O", 0.5511, 0.7818, 0.7306], ["Sc", 0.9723, 0.0341, 0.7533], ["O", 0.9135, 0.136, 0.8709], ["Sc", 0.2671, 0.0097, 0.7648], ["Sc", 0.5104, 0.8067, 0.5797]]}, "structure_after_r2scan": {"lattice_angstrom": [[10.88, 0.0, 0.0], [0.0, 10.88, 0.0], [0.0, 0.0, 31.858]], "sites_fractional": [["Si", 0.0245, 0.0245, 0.4282], ["Si", 0.2299, 0.2335, 0.4357], ["Si", 0.9717, 0.4791, 0.4312], ["Si", 0.2761, 0.7556, 0.4307], ["Si", 0.4786, 0.9673, 0.4272], ["Si", 0.7775, 0.2631, 0.424], ["Si", 0.5335, 0.5141, 0.4236], ["Si", 0.7312, 0.734, 0.4198], ["Si", 0.1239, 0.374, 0.39], ["Si", 0.3724, 0.125, 0.3904], ["Si", 0.1287, 0.8695, 0.3897], ["Si", 0.3814, 0.6218, 0.3845], ["Si", 0.6311, 0.3672, 0.3829], ["Si", 0.8873, 0.1254, 0.3819], ["Si", 0.6194, 0.8749, 0.3806], ["Si", 0.8796, 0.6219, 0.3843], ["Si", 0.0066, 0.2564, 0.341], ["Si", 0.2503, 0.999, 0.3443], ["Si", 0.0039, 0.7515, 0.3431], ["Si", 0.2479, 0.4974, 0.3438], ["Si", 0.4961, 0.2446, 0.3432], ["Si", 0.752, 0.0024, 0.3414], ["Si", 0.4974, 0.747, 0.3394], ["Si", 0.7515, 0.5, 0.3409], ["Si", 0.125, 0.125, 0.2988], ["Si", 0.375, 0.375, 0.2988], ["Si", 0.125, 0.625, 0.2988], ["Si", 0.375, 0.875, 0.2988], ["Si", 0.625, 0.125, 0.2988], ["Si", 0.875, 0.375, 0.2988], ["Si", 0.625, 0.625, 0.2988], ["Si", 0.875, 0.875, 0.2988], ["Si", 0.0, 0.0, 0.2561], ["Si", 0.25, 0.25, 0.2561], ["Si", 0.0, 0.5, 0.2561], ["Si", 0.25, 0.75, 0.2561], ["Si", 0.5, 0.0, 0.2561], ["Si", 0.75, 0.25, 0.2561], ["Si", 0.5, 0.5, 0.2561], ["Si", 0.75, 0.75, 0.2561], ["Si", 0.125, 0.375, 0.2134], ["Si", 0.375, 0.125, 0.2134], ["Si", 0.125, 0.875, 0.2134], ["Si", 0.375, 0.625, 0.2134], ["Si", 0.625, 0.375, 0.2134], ["Si", 0.875, 0.125, 0.2134], ["Si", 0.625, 0.875, 0.2134], ["Si", 0.875, 0.625, 0.2134], ["Si", 0.0, 0.25, 0.1708], ["Si", 0.25, 0.0, 0.1708], ["Si", 0.0, 0.75, 0.1708], ["Si", 0.25, 0.5, 0.1708], ["Si", 0.5, 0.25, 0.1708], ["Si", 0.75, 0.0, 0.1708], ["Si", 0.5, 0.75, 0.1708], ["Si", 0.75, 0.5, 0.1708], ["Si", 0.125, 0.125, 0.1281], ["Si", 0.375, 0.375, 0.1281], ["Si", 0.125, 0.625, 0.1281], ["Si", 0.375, 0.875, 0.1281], ["Si", 0.625, 0.125, 0.1281], ["Si", 0.875, 0.375, 0.1281], ["Si", 0.625, 0.625, 0.1281], ["Si", 0.875, 0.875, 0.1281], ["Si", 0.9976, 0.0018, 0.083], ["Si", 0.2468, 0.2519, 0.0858], ["Si", 0.9989, 0.5019, 0.0875], ["Si", 0.252, 0.7481, 0.0828], ["Si", 0.5, 0.9983, 0.0873], ["Si", 0.7467, 0.2532, 0.0835], ["Si", 0.4973, 0.5036, 0.0827], ["Si", 0.7499, 0.7513, 0.0847], ["Si", 0.1208, 0.379, 0.0437], ["Si", 0.3736, 0.1239, 0.0465], ["Si", 0.1268, 0.8775, 0.0405], ["Si", 0.3737, 0.622, 0.035], ["Si", 0.6247, 0.385, 0.0393], ["Si", 0.867, 0.1234, 0.0388], ["Si", 0.6218, 0.8772, 0.043], ["Si", 0.8792, 0.6248, 0.0443], ["Si", 0.9728, 0.2783, 0.0024], ["Si", 0.2777, 0.9826, 0.0006], ["Si", 0.0173, 0.7324, 0.0009], ["Si", 0.2131, 0.5175, 0.9951], ["Si", 0.5039, 0.2385, 0.0039], ["Si", 0.7066, 0.0283, 0.998], ["Si", 0.4859, 0.7763, 0.9968], ["Si", 0.7765, 0.4917, 0.9978], ["O", 0.1013, 0.1459, 0.7838], ["O", 0.6095, 0.1409, 0.9895], ["Sc", 0.2478, 0.0068, 0.8901], ["O", 0.5202, 0.7102, 0.521], ["Sc", 0.5475, 0.084, 0.5273], ["Sc", 0.4655, 0.1315, 0.7185], ["O", 0.4361, 0.9431, 0.8865], ["O", 0.4761, 0.3143, 0.7156], ["O", 0.9939, 0.4207, 0.7637], ["O", 0.2048, 0.9824, 0.6361], ["Sc", 0.8211, 0.0811, 0.582], ["Sc", 0.6079, 0.885, 0.9133], ["O", 0.9652, 0.3913, 0.6372], ["Sc", 0.8243, 0.7396, 0.6834], ["Sc", 0.1182, 0.276, 0.7353], ["O", 0.6211, 0.0297, 0.7103], ["Sc", 0.8341, 0.3302, 0.7628], ["Sc", 0.8931, 0.9593, 0.8556], ["O", 0.2657, 0.1337, 0.7177], ["Sc", 0.0877, 0.7702, 0.723], ["O", 0.0914, 0.3808, 0.857], ["Sc", 0.7117, 0.5548, 0.596], ["Sc", 0.689, 0.6572, 0.5069], ["O", 0.0883, 0.9122, 0.8658], ["Sc", 0.3465, 0.4517, 0.7292], ["Sc", 0.1234, 0.5348, 0.8968], ["O", 0.8523, 0.6351, 0.6289], ["O", 0.9517, 0.9095, 0.7022], ["O", 0.5384, 0.6269, 0.607], ["Sc", 0.9132, 0.7542, 0.5837], ["Sc", 0.3936, 0.5953, 0.5015], ["O", 0.2144, 0.3634, 0.6903], ["O", 0.4682, 0.5611, 0.7641], ["O", 0.2023, 0.2057, 0.5985], ["O", 0.7461, 0.3289, 0.7114], ["O", 0.7317, 0.1949, 0.4674], ["O", 0.0129, 0.5386, 0.475], ["Sc", 0.896, 0.5949, 0.7584], ["Sc", 0.6654, 0.9066, 0.7576], ["O", 0.3969, 0.342, 0.6124], ["O", 0.8274, 0.9911, 0.7933], ["O", 0.4476, 0.0278, 0.7702], ["Sc", 0.5933, 0.9833, 0.6493], ["O", 0.2278, 0.595, 0.7498], ["Sc", 0.0248, 0.9675, 0.6432], ["O", 0.9433, 0.1994, 0.7223], ["O", 0.226, 0.6055, 0.6335], ["O", 0.9625, 0.5934, 0.8951], ["O", 0.0461, 0.2381, 0.959], ["O", 0.3768, 0.8777, 0.9865], ["O", 0.0567, 0.7774, 0.6427], ["O", 0.6924, 0.8285, 0.6537], ["O", 0.5528, 0.7568, 0.9516], ["O", 0.5585, 0.0067, 0.4685], ["O", 0.4889, 0.4734, 0.47], ["Sc", 0.7579, 0.3158, 0.5186], ["Sc", 0.8399, 0.6941, 0.9223], ["Sc", 0.6275, 0.6425, 0.7677], ["O", 0.8627, 0.3758, 0.4453], ["Sc", 0.6061, 0.4347, 0.6913], ["O", 0.925, 0.933, 0.5913], ["Sc", 0.2877, 0.2321, 0.6535], ["O", 0.5319, 0.982, 0.5819], ["Sc", 0.1386, 0.5124, 0.7984], ["O", 0.8728, 0.3787, 0.9843], ["O", 0.2201, 0.445, 0.9488], ["O", 0.258, 0.8092, 0.7067], ["O", 0.3151, 0.5059, 0.5478], ["O", 0.6154, 0.2439, 0.5503], ["O", 0.0283, 0.6748, 0.7887], ["Sc", 0.1996, 0.2344, 0.8277], ["O", 0.3771, 0.8644, 0.443], ["O", 0.3223, 0.8376, 0.5774], ["Sc", 0.8485, 0.2595, 0.6634], ["O", 0.2907, 0.0703, 0.8307], ["O", 0.1886, 0.19, 0.8926], ["O", 0.5886, 0.8206, 0.8074], ["O", 0.4415, 0.5428, 0.6788], ["Sc", 0.5467, 0.707, 0.671], ["O", 0.2412, 0.3567, 0.7808], ["Sc", 0.3366, 0.0211, 0.5923], ["O", 0.6409, 0.6193, 0.4376], ["Sc", 0.0304, 0.2805, 0.5912], ["O", 0.3086, 0.8301, 0.8001], ["O", 0.0962, 0.9036, 0.7701], ["O", 0.4463, 0.1224, 0.6486], ["Sc", 0.2529, 0.7986, 0.6395], ["O", 0.1954, 0.62, 0.848], ["O", 0.7067, 0.1353, 0.6304], ["Sc", 0.7625, 0.989, 0.4741], ["O", 0.6628, 0.3946, 0.6318], ["O", 0.4491, 0.843, 0.6447], ["O", 0.7173, 0.9724, 0.9514], ["O", 0.4161, 0.2753, 0.9645], ["O", 0.7528, 0.4931, 0.7788], ["O", 0.0332, 0.6218, 0.5712], ["Sc", 0.3768, 0.5232, 0.6156], ["O", 0.7611, 0.7937, 0.4664], ["Sc", 0.4489, 0.9282, 0.8238], ["Sc", 0.1206, 0.5435, 0.5252], ["Sc", 0.0396, 0.5751, 0.6389], ["O", 0.7236, 0.4899, 0.5358], ["O", 0.3778, 0.1354, 0.5448], ["O", 0.1276, 0.1241, 0.4441], ["Sc", 0.2438, 0.2462, 0.9519], ["O", 0.7481, 0.5686, 0.9559], ["O", 0.1184, 0.6301, 0.9812], ["O", 0.7739, 0.8385, 0.8833], ["O", 0.9751, 0.6287, 0.7026], ["Sc", 0.0058, 0.252, 0.8971], ["O", 0.7836, 0.753, 0.7495], ["O", 0.1121, 0.3736, 0.5454], ["O", 0.9429, 0.7864, 0.9615], ["O", 0.2473, 0.6765, 0.474], ["O", 0.9415, 0.9844, 0.4676], ["O", 0.7298, 0.0166, 0.5318], ["Sc", 0.1388, 0.7853, 0.8237], ["O", 0.2417, 0.05, 0.9557], ["O", 0.2734, 0.2918, 0.4796], ["O", 0.9555, 0.1413, 0.6308], ["O", 0.8798, 0.239, 0.5554], ["O", 0.6861, 0.6001, 0.6981], ["O", 0.7462, 0.7208, 0.5606], ["Sc", 0.5632, 0.2509, 0.6102], ["Sc", 0.3646, 0.7224, 0.751], ["Sc", 0.2846, 0.3018, 0.5444], ["O", 0.5351, 0.7765, 0.7301], ["Sc", 0.9609, 0.0262, 0.753], ["O", 0.9092, 0.131, 0.8716], ["Sc", 0.2501, 0.016, 0.7683], ["Sc", 0.4995, 0.7977, 0.5779]]}, "definitions": "The barrier for holes is the channel's valence edge less the insulator's, and that for electrons is the insulator's conduction edge less the channel's. By our own rule, the glass's valence edge passes over one filled level for every 20 anions, which in oxides usually puts it 0.2 to 0.7 eV under the highest, and with nitrogen can put it further. Its conduction edge passes over up to as many empty levels that are spread over fewer than ten atoms.", "run_times": ["r²SCAN and HSE06 on the channel's crystal in our DFT code (8 atoms): 26 s on 16 vCPUs (Intel Xeon).", "melt, quench and vibrations of the glass with PET-MAD, 6 runs (105 atoms): 959 to 2,937 s each on 4 vCPUs (AMD EPYC, Intel Xeon).", "r²SCAN relaxation of the glass in our DFT code, 6 runs (105 atoms): 75 to 466 s each on 16 vCPUs (AMD EPYC, Intel Xeon).", "levels of the glass in our DFT code, once with HSE06 and twice with dielectric-dependent PBE0, 6 runs (105 atoms): 253 to 497 s each on 16 vCPUs (AMD EPYC).", "melt and quench of the insulator on the channel with PET-MAD, 10 runs (219 atoms): 608 to 1,279 s each on 16 vCPUs (AMD EPYC, Intel Xeon).", "r²SCAN relaxation of the stack in our DFT code, 10 runs (219 atoms): 92 to 233 s each on 16 vCPUs (AMD EPYC, Intel Xeon)."]}